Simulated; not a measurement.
{"formula": "Sc4Ni2RhCu", "space_group": "R-3m", "property": "electric field gradients and quadrupole couplings", "method": {"name": "r²SCAN", "program": "our DFT code", "known_error": "In our tests on 74 crystals, 83 quadrupole couplings of various elements lay typically 10% from the measured ones, and within 25% four times in five, though small ones can be far off."}, "notes": ["The gradients are for atoms at rest. Vzz is the tensor's principal value of largest size. A coupling is the size of eQVzz/h, for the isotope's tabulated quadrupole moment Q (Stone, IAEA, INDC(NDS)-0833, 2021). A site's number counts its element's sites in the structure's order.", "The gradient at Ni is less sure than the known error says. In our repeats of gradients over 0.3 × 10²¹ V/m² that passed our other checks, our DFT code's and VASP's sizes differed by over a quarter at 17 of 48 sites of Ni and 12 of 44 of Ir, against 4% of all others."], "caution": "Some of these results are doubtful; see the notes after them.", "values": {"sites": {"Sc1": {"Vzz_1e21_V_per_m2": -1.13, "asymmetry": 0.0, "isotope": "45Sc", "quadrupole_coupling_size_MHz": 6.04, "highest_NQR_line_MHz": 1.29}, "Sc2": {"Vzz_1e21_V_per_m2": 0.9, "asymmetry": 0.0, "isotope": "45Sc", "quadrupole_coupling_size_MHz": 4.79, "highest_NQR_line_MHz": 1.03}, "Ni": {"Vzz_1e21_V_per_m2": -0.61, "asymmetry": 0.0, "isotope": "61Ni", "quadrupole_coupling_size_MHz": 2.38, "highest_NQR_line_MHz": 1.19}, "Rh": {"Vzz_1e21_V_per_m2": null}, "Cu": {"Vzz_1e21_V_per_m2": 0.11, "asymmetry": 0.0, "Vzz_axis": "along c (towards a neighbouring Sc)", "isotope": "63Cu", "quadrupole_coupling_size_MHz": 0.606, "highest_NQR_line_MHz": 0.303}}}, "structure": {"cell": {"a": 4.502, "c": 22.165}, "sites": [["Sc", "6c", 0, 0, 0.1244], ["Sc", "6c", 0, 0, 0.3749], ["Ni", "6c", 0, 0, 0.2513], ["Rh", "3a", 0, 0, 0], ["Cu", "3b", 0, 0, 0.5]], "relaxed_in": "r²SCAN", "starting_structure": "a calculated one from the Alexandria database"}, "ground_state": {"method": "r²SCAN", "program": "our DFT code", "energy_above_hull_meV_per_atom": 6, "magnetic_order": "none"}, "notes_on_the_results": {"notes": ["In 10²¹ V/m², Vzz comes out as −0.31 (asymmetry 0.00) at Rh. That isn't given as a value, since it changes much with the k-points.", "At Cu, a coarser mesh of k-points changes the gradient by 28%.", "By Löwdin's projections, Cu's d orbitals hold 9.70 electrons, and dxy + dx²−y² − (dxz + dyz)/2 − dz² is 0.00, with z along the axis of Vzz. These counts move charge from anions to cations, so they compare only between sites with like neighbours, and to about 0.03 electron. A positive imbalance makes Vzz more positive, but uneven p orbitals, which aren't counted, often outweigh it.", "At Sc1, Sc2 and Ni, a coarser mesh of k-points may change the gradient by up to a quarter, or by 0.04 × 10²¹ V/m² where it is small."]}, "run_times": {"this_property": ["Our DFT code, r²SCAN single point with electric field gradients (8 atoms, 2,916 k-points): 17 s on 16 vCPUs (AMD EPYC).", "Our DFT code, r²SCAN single point with electric field gradients (8 atoms, 1,372 k-points): 27 s on 4 vCPUs (AMD EPYC).", "Our DFT code, r²SCAN single point (8 atoms, 864 k-points): 27 s on 4 vCPUs (AMD EPYC).", "Together these used 8.1 vCPU-minutes."]}}